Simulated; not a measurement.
{"formula": "NbV2Ru3", "space_group": "P4/mmm", "property": "magnetic ground state among collinear orders", "method": {"name": "r²SCAN", "program": "dft", "known_error": "On metals of V to Ni other than oxides and halides in our tests, it told rightly whether a magnet has a net moment or is an antiferromagnet in 82 of 96, made strong magnets' net moments 14% too large on average, and gave moments to 13 of 22 that have no magnetic order. Its competing phases and elements may have used any of our builds. Put on one zero, their energies agreed within 0.13 meV per atom in nine of ten, but about one magnetic run in fifty ended in another state."}, "values": {"magnetic_order": "none", "kind_of_order_is_decided_in_this_method": true, "net_moment_μB_per_formula_unit": 0.0}, "structure": {"cell": {"a": 2.935, "c": 9.904}, "sites": [["Nb", "1a", 0, 0, 0], ["V", "2g", 0, 0, 0.3408], ["Ru", "1d", 0.5, 0.5, 0.5], ["Ru", "2h", 0.5, 0.5, 0.2026]], "relaxed_in": "r²SCAN", "starting_structure": "a calculated one from the Open Quantum Materials Database"}, "ground_state": {"method": "r²SCAN", "program": "dft", "energy_above_hull_meV_per_atom": 12}, "notes_on_the_results": {"notes": ["No lower state came from starting with parallel or opposed spins."]}}